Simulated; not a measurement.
{"property": "formation energy and charge levels of a defect in a 2D semiconductor or insulator", "host": "monolayer GaSe (GaSe type)", "formula": "GaSe", "defect": "Sb on a site of Ga", "symbol": "Sb_Ga", "series": ["Atoms on a site of Ga, in monolayer GaSe, with what is put in changing", "Monolayers with Sb on the site of a cation, with the host changing"], "method": "Plane-wave PAW DFT in our DFT code, on a free-standing monolayer that repeats only in its plane, with no symmetry and no vibrations. r²SCAN+rVV10 made 89 rough relaxations in a cell of 48 sites at one k-point, from different sites, remade bonds, random moves and net spins, and from the lowest neutral shapes among 120 relaxations in the learned potential PET-MAD and in another. r²SCAN+rVV10 relaxed the lowest few at each charge in the main cell of 144 sites at Γ, and HSE06, which has no dispersion here, relaxed the lowest few of those, and each charge's shape at the next. r²SCAN+rVV10 also tried HSE06's lowest. rev-vdW-DF2 relaxed only r²SCAN+rVV10's lowest, or failing that HSE06's. Each of these three functionals has its own lattice, which is held. Forces were brought under 0.025 eV/Å. The charges from −2 to +2 were tried. The screened hybrid is a single point on HSE06's structure. It is r²SCAN with a share of exact exchange that follows the sheet's calculated screening, from 13% at short range to 100% at long range. Spin–orbit coupling is only in the values that name it, which are single points with any moment along the normal. Each listed charge's lowest state in the main cell was tested by our DFT code's search for lower electronic states. A charged cell is corrected to a lone defect by our own form of the dielectric-slab correction (after Komsa and others, Phys. Rev. X 4, 031044), with r²SCAN+rVV10's static polarisabilities and the far atoms' potentials.", "lab_check_and_known_error": "This kind missed its lab check for levels, sites and ionisation energies, and passed it for the type of doping. The levels were measured by tunnelling in Mo and W dichalcogenides on substrates, while these sheets are free, and are themselves uncertain by 0.1 to 0.35 eV. With spin–orbit shifts added, HSE06's one-electron levels missed 21 measured depths by 0.30 eV on average (14% of the gap, against a mark of 10%), mostly by being shallower, and ordered 87% of clearly different pairs rightly. Its charge transition levels missed 12 by 0.29 eV (15%), the screened hybrid's by 0.27 (14%), and both ordered only 55% rightly. HSE06 had the measured type of doping in 24 of 26 cases, and the site, shape or spin in 10 of 14, some of them measured on thicker crystals, and two hosts' ionisation energies missed by 3% on average. Before doubtful measurements were set aside those were 25 of 29, 10 of 15 and, for three hosts, 6%. No formation energy was checked against a measurement. In r²SCAN+rVV10, and mostly in Mo and W dichalcogenides, a cell about twice as large moved formation energies and levels by 0.02 eV on average (under 1% of the mean energy or gap), though a shallow carrier's can move by 0.2. In that functional VASP repeated 49 formation energies to 0.02 eV on average (0.7% of their mean size), and 99 levels to under 0.01 eV (0.3% of the gap). In 59 cases from across this kind, a search with three times the starts found an HSE06 state that was over 0.1 eV lower (4% of a typical gap) at 10 of 195 charges, by up to 0.85 eV, though at none in a Mo or W dichalcogenide.", "definitions": "A defect counts as named while its guests stay near their sites and no other atom leaves its own by most of a bond. Other defects of the same atoms, such as swaps, weren't searched in full. Charge transition levels are thermodynamic, between the lowest shapes and spins found at each charge, and include the weakly screened energy of charging a sheet in vacuum. Of the band gaps, only the screened hybrid's and G₀W₀'s have that energy too, so a level just beyond another method's edge (a negative depth) can be inside a free sheet's gap. The screened hybrid's depths can be a few tenths of an eV too large, as its gap is mostly wider than G₀W₀'s and lacks spin–orbit coupling. A substrate or a dielectric would narrow the gap, and make donors and acceptors shallower. A carrier spreads over the cell if its mean weight on the outer half of the atoms is over 60% of that on all. A charge that is only such a carrier isn't counted, and a method that doesn't hold a charge has no value for its levels. A defect that is positive at mid-gap acts as a donor, and one that is negative as an acceptor, while a neutral one may still be a deep trap. There two charges are given where a level lies within 0.1 eV, and a neutral defect's spread carrier counts as given up. The screening length is 2π times the in-plane polarisability. One-electron levels are Kohn–Sham eigenvalues above that method's valence band, aligned by the far atoms with no charge correction. They're among the ten bands on either side of the last filled one, less those that spread over the cell. Without spin or spin–orbit coupling each holds two electrons. HSE06's solid reservoirs have r²SCAN+rVV10's cells, which are scaled to its own minimum unless they hold layers, chains or molecules. In a limit that is rich in one of the host's elements, the monolayer sets the other's, and no further compound is considered. A method in which the monolayer is unstable against its elements has no such limits. Heights count from the bent sheet, and nearest atoms are in Å from the defect's middle, with z along the normal. Moments are Hirshfeld's. A small v is a vacancy.", "notes": [], "host_values": {"lattice_constants_Å": {"HSE06": [3.776], "r²SCAN+rVV10": [3.751], "rev-vdW-DF2": [3.793]}, "bonds_in_HSE06_Å": {"Ga–Ga": [2.46], "Ga–Se": [2.47]}, "band_gap_eV": {"HSE06": 2.85, "screened hybrid": 3.74, "r²SCAN+rVV10": 2.59, "rev-vdW-DF2": 1.86, "r²SCAN+rVV10 with spin–orbit coupling": 2.57, "G₀W₀ from r²SCAN, on HSE06's structure": 3.68}, "valence_band_from_the_vacuum_eV": {"HSE06": -6.31, "screened hybrid": -6.79, "r²SCAN+rVV10": -6.08, "rev-vdW-DF2": -6.02, "r²SCAN+rVV10 with spin–orbit coupling": -6.06}, "static_screening_length_in_r²SCAN+rVV10_Å": 37.5, "carriers_trapped_by_the_perfect_sheet": {"about": "In the same cells and methods, the sheet with no defect was searched for a pair of holes or of electrons that traps itself, from joined atoms and broken bonds, and in HSE06 for a single carrier, from a few distortions. A positive depth means that they are lower trapped than in the band, and a negative one that the state is metastable. No barrier to trapping was calculated, and none of this was checked against a measurement.", "states": [{"carriers": "two electrons", "structure_in_HSE06": "One Ga lies 0.44 Å inwards and 0.91 Å sideways from a site of Ga, with 2 Ga at 2.42 and 2.65 Å and 2 Se at 2.49 Å. From it, that site's other neighbours are 1 Se at 3.48 Å. One Ga lies 0.45 Å inwards and 0.92 Å sideways from a site of Ga, with 2 Ga at 2.42 and 2.65 Å and 2 Se at 2.48 and 2.50 Å. From it, that site's other neighbours are 1 Se at 3.50 Å. Those two sites are 4.51 Å apart.", "transition": "(0/-2)", "below_the_conduction_band_eV": {"HSE06": -0.55, "screened hybrid": -0.11, "r²SCAN+rVV10": -0.57}}, {"carriers": "a hole", "structure_in_HSE06": "No bond is made or broken. The largest moment is 0.08 μB, on Se.", "transition": "(+1/0)", "above_the_valence_band_eV": {"HSE06": -0.27, "screened hybrid": 0.17}}, {"carriers": "two holes", "structure_in_HSE06": "Of the host's atoms, these have drawn apart: Ga–Ga from 2.46 to 4.26 Å.", "transition": "(+2/0)", "above_the_valence_band_eV": {"HSE06": -0.57, "screened hybrid": -0.21, "r²SCAN+rVV10": -0.91}}]}, "formation_energy_eV_per_formula_unit": {"HSE06": -1.42, "r²SCAN+rVV10": -1.26, "rev-vdW-DF2": -1.06}}, "formation_energy_when_neutral_eV": {"from solid Sb (R-3m) and solid Ga (Cmce)": {"HSE06": 2.54, "r²SCAN+rVV10": 2.56, "rev-vdW-DF2": 2.21}, "on the two limits": "They are lower bounds, since a guest's own compounds with the host's elements may form first, which can raise them by several eV.", "Ga-rich, with Sb from solid Sb (R-3m)": {"HSE06": 2.54, "r²SCAN+rVV10": 2.56, "rev-vdW-DF2": 2.21}, "Se-rich, with Sb from solid Sb (R-3m)": {"HSE06": 1.12, "r²SCAN+rVV10": 1.3, "rev-vdW-DF2": 1.15}}, "charge_with_the_Fermi_level_at_mid_gap": {"HSE06": "0", "screened hybrid": "0", "r²SCAN+rVV10": "0", "rev-vdW-DF2": "0"}, "charges_stable_within_the_gap": {"HSE06": [2, 1, 0, -1], "screened hybrid": [2, 1, 0, -1, -2]}, "charge_transition_levels": [{"transition": "(+2/+1)", "from_the_vacuum_eV": {"HSE06": -6.02, "screened hybrid": -6.14, "r²SCAN+rVV10": -6.09, "rev-vdW-DF2": -6.18, "r²SCAN+rVV10 with spin–orbit coupling": -6.09}, "above_the_valence_band_eV": {"HSE06": 0.29, "screened hybrid": 0.65, "r²SCAN+rVV10": -0.01, "rev-vdW-DF2": -0.16, "r²SCAN+rVV10 with spin–orbit coupling": -0.03}, "below_the_conduction_band_eV": {"HSE06": 2.56, "screened hybrid": 3.09, "r²SCAN+rVV10": 2.6, "rev-vdW-DF2": 2.02, "r²SCAN+rVV10 with spin–orbit coupling": 2.6}}, {"transition": "(+1/0)", "from_the_vacuum_eV": {"HSE06": -5.48, "screened hybrid": -5.5, "r²SCAN+rVV10": -5.44, "rev-vdW-DF2": -5.59, "r²SCAN+rVV10 with spin–orbit coupling": -5.45}, "above_the_valence_band_eV": {"HSE06": 0.83, "screened hybrid": 1.3, "r²SCAN+rVV10": 0.64, "rev-vdW-DF2": 0.43, "r²SCAN+rVV10 with spin–orbit coupling": 0.61}, "below_the_conduction_band_eV": {"HSE06": 2.01, "screened hybrid": 2.44, "r²SCAN+rVV10": 1.95, "rev-vdW-DF2": 1.44, "r²SCAN+rVV10 with spin–orbit coupling": 1.96}}, {"transition": "(0/-1)", "from_the_vacuum_eV": {"HSE06": -3.97, "screened hybrid": -4.05, "r²SCAN+rVV10": -4.03, "rev-vdW-DF2": -4.09, "r²SCAN+rVV10 with spin–orbit coupling": -4.03}, "above_the_valence_band_eV": {"HSE06": 2.34, "screened hybrid": 2.75, "r²SCAN+rVV10": 2.06, "rev-vdW-DF2": 1.93, "r²SCAN+rVV10 with spin–orbit coupling": 2.03}, "below_the_conduction_band_eV": {"HSE06": 0.51, "screened hybrid": 0.99, "r²SCAN+rVV10": 0.53, "rev-vdW-DF2": -0.06, "r²SCAN+rVV10 with spin–orbit coupling": 0.54}}, {"transition": "(-1/-2)", "from_the_vacuum_eV": {"HSE06": -3.3, "screened hybrid": -3.31, "r²SCAN+rVV10": -3.25, "rev-vdW-DF2": -3.43, "r²SCAN+rVV10 with spin–orbit coupling": -3.25}, "above_the_valence_band_eV": {"HSE06": 3.01, "screened hybrid": 3.49, "r²SCAN+rVV10": 2.83, "rev-vdW-DF2": 2.59, "r²SCAN+rVV10 with spin–orbit coupling": 2.8}, "below_the_conduction_band_eV": {"HSE06": -0.16, "screened hybrid": 0.25, "r²SCAN+rVV10": -0.24, "rev-vdW-DF2": -0.72, "r²SCAN+rVV10 with spin–orbit coupling": -0.24}}], "agreement_of_the_methods": "HSE06, r²SCAN+rVV10 and rev-vdW-DF2 agree on the sign of the formation energy from the elements, and span 0.35 eV, or 14% of the largest. HSE06, screened hybrid, r²SCAN+rVV10 and rev-vdW-DF2 agree on its charge at mid-gap. From the vacuum, the 4 functionals' (+2/+1) levels span 0.16 eV, or 6% of HSE06's gap. From the vacuum, the 4 functionals' (+1/0) levels span 0.15 eV, or 5% of HSE06's gap. From the vacuum, the 4 functionals' (0/-1) levels span 0.12 eV, or 4% of HSE06's gap. From the vacuum, the 4 functionals' (-1/-2) levels span 0.18 eV, or 6% of HSE06's gap.", "states": [{"charge": 2, "method": "HSE06", "net_spin_μB": 0, "structure": "One Sb lies 0.05 Å inwards from a site of Ga, with 3 Se at 2.55 Å and 1 Ga at 2.89 Å.", "Bader_charges_e": ["Sb +0.82"], "one_electron_levels_in_the_gap_eV": {"HSE06": ["1.83: empty, 58% on Se, 26% on Ga, 16% on Sb", "2.22 (×2): empty, 43% on Se, 30% on Sb, 27% on Ga", "2.69: empty, 52% on Ga, 46% on Se"], "r²SCAN+rVV10 with spin–orbit coupling": ["1.34 (×2): empty", "1.65 (×2): empty", "1.76 (×2): empty", "2.31 (×2): empty", "2.49 (×6): empty"]}, "charge_correction_eV": 2.93, "nearest_atoms": ["Sb 0.00 0.00 1.11", "Se 0.00 2.23 2.35", "Se 1.93 -1.11 2.35", "Se -1.93 -1.11 2.35", "Ga 0.00 0.00 -1.78"]}, {"charge": 1, "method": "HSE06", "net_spin_μB": 1, "structure": "One Sb lies 0.11 Å sideways from a site of Ga, with 3 Se at 2.58 (×2) and 2.86 Å and 1 Ga at 2.75 Å.", "largest_moments_μB": ["Se 0.38", "Sb 0.22", "Ga 0.12", "Se 0.06", "Se 0.06"], "Bader_charges_e": ["Sb +0.65"], "one_electron_levels_in_the_gap_eV": {"HSE06": ["0.63: up, filled, 55% on Se, 24% on Sb, 21% on Ga", "2.30: up, empty, 41% on Se, 30% on Sb, 29% on Ga", "2.45: up, empty, 47% on Se, 29% on Ga, 25% on Sb", "1.69: down, empty, 58% on Se, 23% on Ga, 18% on Sb", "2.40: down, empty, 40% on Se, 31% on Ga, 29% on Sb", "2.55: down, empty, 45% on Se, 31% on Ga, 24% on Sb"], "r²SCAN+rVV10 with spin–orbit coupling": ["0.58: filled", "1.29: empty", "1.77: empty", "1.88: empty", "2.01: empty", "2.10: empty", "2.47: empty"]}, "charge_correction_eV": 0.74, "nearest_atoms": ["Sb 0.00 0.00 1.18", "Se 1.92 -1.27 2.33", "Se -1.91 -1.27 2.33", "Ga 0.01 -0.25 -1.56", "Se 0.01 2.40 2.73", "Ga -1.87 3.24 1.36", "Ga 1.88 3.24 1.36"]}, {"charge": 0, "method": "HSE06", "net_spin_μB": 0, "structure": "One Sb lies 0.15 Å inwards and 0.18 Å sideways from a site of Ga, with 2 Se at 2.60 Å and 1 Ga at 2.65 Å. From it, that site's other neighbours are 1 Se at 3.25 Å. The sheet bends by 0.2 Å across the cell.", "Bader_charges_e": ["Sb +0.59"], "one_electron_levels_in_the_gap_eV": {"HSE06": ["0.71: filled, 63% on Se, 19% on Ga, 18% on Sb", "2.48: empty, 40% on Se, 32% on Ga, 29% on Sb", "2.76: empty, 46% on Se, 37% on Ga, 16% on Sb"], "r²SCAN+rVV10 with spin–orbit coupling": ["0.73 (×2): filled", "1.98 (×2): empty", "2.36 (×2): empty"]}, "nearest_atoms": ["Sb 0.00 0.00 1.11", "Se 0.22 2.30 2.29", "Se 2.10 -0.96 2.30", "Ga 0.40 0.23 -1.50", "Se -2.22 -1.28 3.10", "Ga -1.85 -3.08 1.56", "Ga -3.59 -0.06 1.56", "Ga 2.03 -3.21 1.21", "Ga -1.77 3.36 1.21", "Ga 3.98 0.12 1.08"], "next_states_found": [{"higher_by_eV": {"HSE06": 0.09}, "net_spin_μB": 0, "structure": "One Sb lies 0.56 Å inwards and 1.09 Å sideways from a site of Ga, with 2 Se at 2.59 Å and 3 Ga at 2.60 and 3.11 (×2) Å. From it, that site's other neighbours are 1 Se at 3.65 Å."}]}, {"charge": -1, "method": "HSE06", "net_spin_μB": 1, "structure": "One Sb lies 0.34 Å inwards and 0.46 Å sideways from a site of Ga, with 1 Ga at 2.59 Å and 2 Se at 2.64 and 3.03 Å. From it, that site's other neighbours are 1 Se at 3.23 Å. The sheet bends by 0.2 Å across the cell.", "largest_moments_μB": ["Sb 0.42", "Se 0.21"], "Bader_charges_e": ["Sb +0.32"], "one_electron_levels_in_the_gap_eV": {"HSE06": ["0.06 (×2): up, filled, 64% on Se, 36% on Ga", "0.81: up, filled, 61% on Se, 21% on Ga, 17% on Sb", "1.42: up, filled, 42% on Se, 37% on Sb, 22% on Ga", "0.07 (×2): down, filled, 64% on Se, 36% on Ga", "0.89: down, filled, 60% on Se, 22% on Ga, 19% on Sb", "2.48: down, empty, 38% on Se, 32% on Sb, 30% on Ga"], "r²SCAN+rVV10 with spin–orbit coupling": ["0.06 (×4): filled", "0.83: filled", "0.90: filled", "1.38: filled", "2.10: empty", "2.51: empty"]}, "charge_correction_eV": 0.73, "nearest_atoms": ["Sb 0.00 0.00 0.93", "Se 0.54 2.18 2.32", "Se 2.41 -1.04 2.44", "Ga 0.65 0.19 -1.57", "Se -1.93 -1.38 3.11", "Ga -3.25 -0.14 1.52", "Ga -1.39 3.23 1.20", "Ga -1.52 -3.15 1.55", "Ga 2.34 -3.16 1.29", "Se -1.40 -1.08 -2.30", "Ga 4.18 -0.03 1.17", "Ga -3.21 -0.05 -0.97", "Ga 2.36 3.26 1.08"], "next_states_found": [{"higher_by_eV": {"HSE06": 0.23}, "net_spin_μB": 1, "structure": "One Ga lies in the sheet's middle plane, in a hollow, with 2 Se at 2.48 Å, 1 Sb at 2.54 Å and 2 Ga at 2.88 Å. One Sb lies 1.23 Å inwards and 1.20 Å sideways from a site of Ga, with 1 Ga at 2.54 Å and 4 Se at 2.81 (×2) and 2.96 (×2) Å. From it, that site's other neighbours are 1 Se at 4.09 Å. A site of Ga is empty, and around it Se–Se is 3.73 and 3.92 (×2) Å, against 3.78 Å in the perfect sheet. Those two sites are 2.46 Å apart, one above the other."}]}, {"charge": -2, "method": "HSE06", "net_spin_μB": 0, "structure": "One Sb lies 0.36 Å inwards and 0.56 Å sideways from a site of Ga, with 2 Ga at 2.56 and 2.89 Å and 1 Se at 2.64 Å. From it, that site's other neighbours are 2 Se at 3.26 and 3.56 Å. The sheet bends by 0.2 Å across the cell.", "Bader_charges_e": ["Sb +0.05"], "one_electron_levels_in_the_gap_eV": {"HSE06": ["0.10: filled, 63% on Se, 34% on Ga", "0.14: filled, 65% on Se, 35% on Ga", "0.24: filled, 80% on Se, 17% on Ga", "1.03: filled, 61% on Se, 22% on Ga, 16% on Sb", "1.44: filled, 39% on Se, 35% on Sb, 26% on Ga"], "r²SCAN+rVV10 with spin–orbit coupling": ["0.10 (×2): filled", "0.13 (×2): filled", "0.33 (×2): filled", "1.05 (×2): filled", "1.42 (×2): filled"]}, "charge_correction_eV": 2.94, "nearest_atoms": ["Sb 0.00 0.00 0.89", "Se 1.55 -1.60 2.30", "Ga -0.06 -0.64 -1.59", "Ga 1.40 2.48 1.38", "Se -2.35 -1.81 2.85", "Se -0.24 2.33 3.16", "Ga -1.98 2.78 1.59", "Ga 3.43 -0.53 1.17", "Ga -3.85 -0.60 1.46", "Ga -2.18 -3.64 1.35", "Se -0.27 1.73 -2.39", "Ga 1.59 -3.73 1.10", "Ga 1.55 2.79 -1.07"]}], "lowest_neutral_shapes_of_the_search": [{"method": "r²SCAN+rVV10, roughly, in the small cell", "above_the_lowest_eV": 0.0, "net_spin_μB": 0, "structure": "One Sb lies 0.22 Å inwards and 0.24 Å sideways from a site of Ga, with 2 Se at 2.62 Å and 1 Ga at 2.64 Å. From it, that site's other neighbours are 1 Se at 3.18 Å. The sheet bends by 0.2 Å across the cell."}, {"method": "r²SCAN+rVV10, roughly, in the small cell", "above_the_lowest_eV": 0.07, "net_spin_μB": 0, "structure": "One Sb lies 0.54 Å inwards and 1.04 Å sideways from a site of Ga, with 3 Ga at 2.59, 3.10 and 3.12 Å and 2 Se at 2.60 Å. From it, that site's other neighbours are 1 Se at 3.53 Å."}, {"method": "r²SCAN+rVV10, roughly, in the small cell", "above_the_lowest_eV": 0.15, "net_spin_μB": 0, "structure": "One Sb lies 0.27 Å inwards and 0.65 Å sideways from a site of Ga, with 1 Ga at 2.63 Å and 3 Se at 2.69, 2.72 and 2.88 Å."}, {"method": "r²SCAN+rVV10, roughly, in the small cell", "above_the_lowest_eV": 0.49, "net_spin_μB": 0, "structure": "One Ga lies 1.22 Å inwards and 1.26 Å sideways from a site of Ga, with 2 Se at 2.37 Å and 1 Sb at 2.50 Å. From it, that site's other neighbours are 2 Se at 3.73 Å. One Sb lies 1.22 Å inwards and 1.24 Å sideways from a site of Ga, with 1 Ga at 2.50 Å and 4 Se at 2.87 Å. A site of Ga is empty, and around it Se–Se is 3.68 and 3.86 (×2) Å, against 3.75 Å in the perfect sheet. Those two sites are 2.44 Å apart, one above the other."}], "run_times": ["r²SCAN+rVV10 single point in our DFT code (48 atoms): 17 s on 4 vCPUs (AMD EPYC).", "r²SCAN+rVV10 rough relaxations of the search, up to eight in turn, in our DFT code, 17 runs (48 atoms): 124 to 1,045 s each on 4 vCPUs (AMD EPYC, Intel Xeon).", "relaxations with a learned potential, and not DFT (48 atoms): 7 s on one shared H100.", "relaxations with the learned potential PET-MAD, and not DFT (48 atoms): 119 s on 16 vCPUs (AMD EPYC).", "r²SCAN+rVV10 single point in our DFT code, 7 runs (144 atoms): 64 to 332 s each on 16 vCPUs (AMD EPYC, Intel Xeon).", "r²SCAN+rVV10 relaxation in our DFT code, 9 runs (144 atoms): 142 to 518 s each on 16 vCPUs (AMD EPYC).", "HSE06 single point in our DFT code (144 atoms): 14 s on one H200.", "HSE06 relaxation in our DFT code, 17 runs (144 atoms): 17 to 35 s each on one H200.", "HSE06 search for a lower electronic state in our DFT code, 5 runs (144 atoms): 41 to 53 s each on one H200.", "r²SCAN+rVV10 search for a lower electronic state in our DFT code, 6 runs (144 atoms): 259 to 824 s each on 16 vCPUs (AMD EPYC, Intel Xeon).", "screened hybrid single point in our DFT code (144 atoms): 48 s on one H200.", "screened hybrid single point with a search for a lower electronic state in our DFT code, 5 runs (144 atoms): 66 to 146 s each on one H200.", "rev-vdW-DF2 single point in our DFT code (144 atoms): 47 s on 16 vCPUs (AMD EPYC).", "rev-vdW-DF2 relaxation with a search for a lower electronic state in our DFT code, 5 runs (144 atoms): 192 to 395 s each on 16 vCPUs (Intel Xeon).", "r²SCAN+rVV10 spin–orbit single point in our DFT code (144 atoms): 16 s on one H200.", "r²SCAN+rVV10 spin–orbit single point with a search for a lower electronic state in our DFT code, 5 runs (144 atoms): 19 to 42 s each on one H200.", "HSE06 search for a lower electronic state in our DFT code, in which at least one calculation stopped for want of memory (144 atoms): 1,170 s on 16 vCPUs (AMD EPYC).", "HSE06 search for a lower electronic state in our DFT code (144 atoms): 1,063 s on 60 vCPUs (Intel Xeon)."]}